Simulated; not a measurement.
{"formula": "Pd3Zn8", "space_group": "C2/m", "property": "plasma frequency and Fermi velocity", "method": {"name": "r²SCAN", "program": "The DFT code and BoltzTraP2 26.3.1", "known_error": "In our tests on 28 metals, its plasma frequencies missed the measured ones by 13% in the median and were mostly too high, most of all in the magnets Fe and FeSn, at 1.7 and 2.6 times the measured."}, "notes": ["BoltzTraP2 interpolated the bands from 2717 irreducible k-points. The sums over the Fermi surface are at 300 K, without spin–orbit coupling. The plasma frequency is Drude's, unscreened. All electrons are taken to have one mean free path λ, which isn't calculated. Correlations that make electrons heavier are left out."], "structure": {"cell": {"a": 8.811, "b": 3.747, "c": 9.478, "beta": 102.13}, "sites": [["Pd", "2a", 0, 0, 0], ["Pd", "4i", 0.0988, 0, 0.6446], ["Zn", "4i", 0.1788, 0, 0.2747], ["Zn", "4i", 0.2732, 0, 0.9094], ["Zn", "4i", 0.3684, 0, 0.5437], ["Zn", "4i", 0.454, 0, 0.1795]], "relaxed_in": "r²SCAN", "starting_structure": "a calculated one from the Alexandria database"}, "values": {"plasma_frequency_eV": 6.5, "rms_fermi_velocity_1e5_m_per_s": 9.71, "resistivity_times_mean_free_path_1e-16_ohm_m2": 11.8, "lowest_plasma_frequency_eV": 5.22, "highest_plasma_frequency_eV": 7.23, "resistivity_times_mean_free_path_along_best_axis_1e-16_ohm_m2": 9.75, "resistivity_times_mean_free_path_along_worst_axis_1e-16_ohm_m2": 17.3}, "ground_state": {"method": "r²SCAN", "program": "dft", "energy_above_hull_meV_per_atom": 7, "magnetic_order": "none"}, "notes_on_the_results": {"notes": ["The plasma frequency is 7.23 eV along b, 6.87 at 6° from [10−1] and 5.22 at 10° from [101], with a root mean square of 6.50. On their own k-mesh, these sums have 0.24 states per eV and atom at the Fermi level.", "The resistivity times λ is 9.75 × 10⁻¹⁶ Ω m² along b, 10.7 at 4° from [10−1] and 17.3 at 9° from [101], with a harmonic mean of 11.8."]}, "run_times": {"this_property": ["r²SCAN single point with band energies, 8 runs (11 atoms, 384 k-points): from 15 s (bands at 148 k-points) to 43 s (bands at 1,359 k-points) on 16 vCPUs (AMD EPYC), summing to 3.6 min.", "BoltzTraP2, band interpolation and Boltzmann transport, 4 runs (11 atoms): from 11 s (7 bands, 148 irreducible k-points) to 37 s (8 bands, 2,717 irreducible k-points) on 4 vCPUs (AMD EPYC), summing to 76 s.", "Together these used 63 vCPU-minutes."]}}